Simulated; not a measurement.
{"formula": "Sc3MgPt2", "space_group": "Pmc2_1", "property": "relaxed structure and formation energy", "method": {"name": "r²SCAN", "program": "dft", "known_error": "On alloys and other crystals with few anions or none in our tests, it missed measured formation enthalpies by 0.05 eV per atom and volumes by 1.5% on average. Its competing phases and elements may have used any of our builds. Put on one zero, their energies agreed within 0.13 meV per atom in nine of ten, but about one magnetic run in fifty ended in another state."}, "notes": ["A learned potential took the relaxation's first steps, and DFT finished it. No distortion of lower symmetry was looked for, except any that an order of spins or orbitals brings, so the crystal may be unstable against one.", "The values with spin–orbit coupling rest on a further run, with no atom moved. All the others leave it out.", "The hull is built from a list of measured and predicted phases of these elements, in the same method. Most of those were relaxed by a learned potential and then loosely by DFT, which in a few left the potential's cell as it was.", "In our tests the cohesive energies of 22 transition metals missed by 0.4 eV per atom on average, and a compound carries its elements' errors in proportion.", "The states at the Fermi level are averaged over about 0.1 eV.", "A label such as Sc1 counts that element's sites, in the structure's order.", "The formation energy is relative to hcp Sc (ferromagnetic in r²SCAN, unlike the real metal; the moments lower that metal by about 40 meV per Sc atom), hcp Mg and fcc Pt.", "Our list of phases has no other structure of this formula, so none was compared."], "values": {"formation_energy_eV_per_atom": -0.983, "energy_above_hull_meV_per_atom": 17, "cohesive_energy_eV_per_atom": 5.18, "band_gap_eV": 0.0, "states_at_fermi_level_per_eV_per_atom": 0.93, "unenhanced_sommerfeld_coefficient_mJ_per_K2_per_mol_of_atoms": 2.2, "density_g_per_cm3": 7.59, "volume_Å3_per_atom": 20.02, "magnetic_order": "none", "formation_energy_with_spin_orbit_eV_per_atom": -0.978, "band_gap_with_spin_orbit_eV": 0.0, "states_at_fermi_level_with_spin_orbit_per_eV_per_atom": 0.88, "dimensions_of_bonding": 3, "is_polar": true, "nearest_neighbours_Å": {"Sc–Pt": 2.67, "Mg–Pt": 2.82}, "neighbours": {"Sc1": "5 Pt (1 at 2.73, 2 at 2.91 and 2 at 3.17 Å) and 8 Sc at 3.17 to 3.55 Å", "Sc2": "4 Pt (1 at 2.70, 1 at 2.72 and 2 at 2.77 Å), 4 Mg (2 at 3.17 and 2 at 3.24 Å) and 4 Sc (1 at 3.17, 2 at 3.24 and 1 at 3.40 Å)", "Sc3": "4 Pt at 2.67 Å, 2 Mg at 3.17 and 3.32 Å and 6 Sc (4 at 3.24 and 2 at 3.25 Å)", "Mg": "5 Pt (1 at 2.82, 2 at 2.95 and 2 at 3.24 Å), 6 Sc (3 at 3.17, 2 at 3.24 and 1 at 3.32 Å) and 2 Mg at 3.56 Å", "Pt1": "5 Sc at 2.67 to 2.73 Å and 4 Mg (2 at 2.95 and 2 at 3.24 Å)", "Pt2": "8 Sc at 2.67 to 3.17 Å and 1 Mg at 2.82 Å"}, "shortest_distances_of_other_pairs_Å": {"Pt–Pt": 3.98}, "lowest_mixture_of_other_formulas": [{"formula": "Sc2Pt", "space_group": "Pnma", "share_of_atoms": 0.5, "formation_energy_eV_per_atom": -1.047, "structure_is_from": "the Materials Project"}, {"formula": "ScMgPt", "space_group": "Pnma", "share_of_atoms": 0.5, "formation_energy_eV_per_atom": -0.952, "structure_is_from": "our own calculations"}], "energy_above_that_mixture_meV_per_atom": 17}, "structure": {"cell": {"a": 4.419, "b": 8.146, "c": 6.674}, "sites": [["Sc", "2a", 0, 0.0751, 0], ["Sc", "2a", 0, 0.3269, 0.3621], ["Sc", "2b", 0.5, 0.1824, 0.6706], ["Mg", "2b", 0.5, 0.4232, 0.0432], ["Pt", "2a", 0, 0.3492, 0.7657], ["Pt", "2b", 0.5, 0.1336, 0.2755]], "relaxed_in": "r²SCAN", "before_relaxation": {"source": "a calculated one from the Alexandria database", "space_group": "Pmc2_1", "cell": {"a": 4.403, "b": 8.221, "c": 6.697}, "sites": [["Sc", "2a", 0, 0.0744, 0], ["Sc", "2a", 0, 0.3255, 0.3634], ["Sc", "2b", 0.5, 0.1832, 0.6716], ["Mg", "2b", 0.5, 0.4249, 0.0453], ["Pt", "2a", 0, 0.352, 0.7669], ["Pt", "2b", 0.5, 0.1334, 0.2743]]}}, "notes_on_the_results": {"notes": ["No lower state came from starting with parallel or opposed spins."]}, "run_times": {"relaxation_and_ground_state": ["The learned potential PET-MAD, first guess at the structure, which DFT may not use (12 atoms): 16 s on 4 vCPUs (AMD EPYC).", "r²SCAN single point, 15 runs (12 atoms): from 21 s (144 k-points, light settings) to 51 s (360 k-points) on 4 vCPUs (AMD EPYC), summing to 11 min.", "r²SCAN single point, 7 runs (12 atoms, 144 k-points, spin-polarised, light settings): 13 to 22 s each on 16 vCPUs (AMD EPYC), summing to 2.0 min.", "r²SCAN relaxation (12 atoms, 160 k-points, 6 steps): 24 s on 16 vCPUs (AMD EPYC).", "r²SCAN single point with band energies (12 atoms, 200 k-points, bands at 176 k-points): 21 s on 16 vCPUs (AMD EPYC).", "r²SCAN single point with density of states (12 atoms, 108 k-points, 864-point k-mesh for the density of states): 18 s on 16 vCPUs (AMD EPYC).", "r²SCAN+SOC single point with density of states (12 atoms, 108 k-points, 864-point k-mesh for the density of states): 68 s on 16 vCPUs (AMD EPYC).", "Together these used 1.8 vCPU-hours."]}}